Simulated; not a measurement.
{"formula": "SrNi4Ga6", "space_group": "P-6m2", "property": "optical response and colour of a metal", "method": {"name": "r²SCAN", "program": "dft", "known_error": "In our tests on 21 metals, its reflectance near 633 nm missed the measured one by 4 percentage points in the median, but by 19 to 28 in copper, TiN and AuAl₂, and in an earlier test by 38 in VN."}, "notes": ["The spectrum is that of independent particles, without local fields or spin–orbit coupling. The free electrons' damping isn't calculated, but taken as 0.1 eV. The transitions between bands are smeared by 0.1 eV, and their lifetimes, which would smooth peaks and dips, are left out.", "A reflectance is a flat surface's at normal incidence, and the colour is that of its mirror reflection in daylight. They and ε are means over polarisations. The film is free-standing and has that mean ε, and the sunlight is AM1.5G. The sphere is far smaller than the wavelength, and a value for a range is a mean over photon energy. The dip is the lowest clear local minimum from 390 to 750 nm, and its place is only rough.", "The lowest plasmon is taken as the first energy at which ε₁ rises through zero with an ε₂ under 2, or under 5 if that zero is sharp. The strongest peak of energy loss can lie far higher. Over 8 eV ε₁ often grazes zero, so the plasmon can be many eV wide, and another zero could have counted. Its energy hasn't been tested against measurement."], "structure": {"cell": {"a": 6.952, "c": 3.964}, "sites": [["Sr", "1a", 0, 0, 0], ["Ni", "1c", "1/3", "2/3", 0], ["Ni", "3k", 0.786, 0.214, 0.5], ["Ga", "3j", 0.5345, 0.4655, 0], ["Ga", "3k", 0.2011, 0.7989, 0.5]], "relaxed_in": "r²SCAN", "starting_structure": "a calculated one from the Alexandria database"}, "values": {"unscreened_plasma_energy_of_free_electrons_eV": 4.89, "least_unscreened_plasma_energy_over_polarisations_eV": 3.43, "polarisation_of_plasmon_and_onset": "along c", "lowest_plasmon_eV": 14.29, "interband_onset_eV": null, "reflectance_percent": {"450 nm": 46, "550 nm": 61, "633 nm": 66, "650 nm": 67}, "permittivity_at_633_nm": {"ε1": -11, "ε2": 19}, "dip_in_reflectance": {"wavelength_nm": 400, "reflectance_percent": 44}, "interband_ε2": {"0.5 eV": 71, "0.75 eV": 77, "1 eV": 46, "1.25 eV": 35, "1.5 eV": 26, "2 eV": 18, "3 eV": 11, "5 eV": 8.1}, "plasmonic_quality_−ε1/ε2_at_633_nm": 0.56, "colour_CIELAB": {"L*": 82, "a*": 0, "b*": 14, "C*": 14}, "sunlight_absorbed_by_an_opaque_piece_percent": 34, "daylight_through_a_10_nm_film_percent": 29, "width_of_hyperbolic_range_eV": 0.0, "absorption_of_a_small_sphere_in_water_um2_per_um3": {"400 to 700 nm": 20, "700 to 1350 nm": 3.9}, "mean_interband_ε2_from_800_to_2500_nm": 50}, "ground_state": {"method": "r²SCAN", "program": "dft", "energy_above_hull_meV_per_atom": 81, "magnetic_order": "none"}, "notes_on_the_results": {"notes": ["The free electrons' plasma energy is 4.89 eV (3.4 across c and 6.9 along c). The plasmon is given for light polarised along c, where the crystal conducts best. That polarisation's ε₁ first rises through zero at 2.78 eV, but with an ε₂ of 8.1 that is too damped to count as a plasmon. The lowest zero that is sharp, or has little loss, is the plasmon at 14.29 eV.", "Up to 8 eV, the mean ε₂ of the transitions between bands has a local peak of 13 at 3.4 eV. For light polarised along c, the ε₂ of the transitions between bands is already over 1 at 0.3 eV, the lowest energy that is looked at, so no onset is given. A clear window, in which it stays under 1 just above the plasmon, is looked for only where the plasmon lies under 5 eV.", "At 633 nm, depending on the polarisation, it reflects 65% across c and 69% along c, a contrast of 4 points.", "The absorption of a small sphere of it in water has no strong, clear peak between 0.5 and 5 eV, but rises to 65 μm² per μm³ by 5 eV. The sphere's plasmon needs ε₁ near −3.5 and a small ε₂.", "From 2.79 eV to 3.51 eV, ε₁ is negative for one polarisation and positive for another, and that is the widest of several such stretches. But to count as hyperbolic it has to be larger in size than ε₂ in both, and no such range is 0.05 eV wide. Within that stretch it comes nearest at 2.92 eV, where ε is −2.2 + 13i across c and 1.5 + 8.4i along c."]}, "run_times": {"this_property": ["r²SCAN single point with independent-particle optics (11 atoms, 539 k-points, 159 bands, k·p interpolation between the k-points): 82 s on 4 vCPUs (AMD EPYC)."]}}